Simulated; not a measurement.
{"formula": "Ti5Sn3O", "space_group": "P6_3/mcm", "property": "plasma frequency and Fermi velocity", "method": {"name": "r²SCAN", "program": "The DFT code and BoltzTraP2 26.3.1", "known_error": "In our tests on 28 metals, its plasma frequencies missed the measured ones by 13% in the median and were mostly too high, most of all in the magnets Fe and FeSn, at 1.7 and 2.6 times the measured."}, "notes": ["BoltzTraP2 interpolated the bands from 390 irreducible k-points. The sums over the Fermi surface are at 300 K, without spin–orbit coupling. The plasma frequency is Drude's, unscreened. All electrons are taken to have one mean free path λ, which isn't calculated. Correlations that make electrons heavier are left out."], "structure": {"cell": {"a": 8.007, "c": 5.391}, "sites": [["Ti", "4d", "1/3", "2/3", 0], ["Ti", "6g", 0.2205, 0, 0.25], ["Sn", "6g", 0.5962, 0, 0.25], ["O", "2b", 0, 0, 0]], "relaxed_in": "r²SCAN", "starting_structure": "a calculated one from the Alexandria database"}, "values": {"plasma_frequency_eV": 2.36, "rms_fermi_velocity_1e5_m_per_s": 2.48, "resistivity_times_mean_free_path_1e-16_ohm_m2": 23.5, "lowest_plasma_frequency_eV": 1.69, "highest_plasma_frequency_eV": 3.32, "resistivity_times_mean_free_path_along_best_axis_1e-16_ohm_m2": 13.6, "resistivity_times_mean_free_path_along_worst_axis_1e-16_ohm_m2": 37.0}, "ground_state": {"method": "r²SCAN", "program": "dft", "energy_above_hull_meV_per_atom": 13, "magnetic_order": "none"}, "notes_on_the_results": {"notes": ["The plasma frequency is 1.69 eV in the ab plane and 3.32 along c, with a root mean square of 2.36. On their own k-mesh, these sums have 0.58 states per eV and atom at the Fermi level.", "The resistivity times λ is 37.0 × 10⁻¹⁶ Ω m² in the ab plane and 13.6 along c, with a harmonic mean of 23.5."]}, "run_times": {"this_property": ["r²SCAN single point with band energies, 7 runs (18 atoms, 200 k-points): from 13 s (bands at 35 k-points) to 35 s (bands at 320 k-points) on 16 vCPUs (AMD EPYC), summing to 3.1 min.", "BoltzTraP2, band interpolation and Boltzmann transport, 4 runs (18 atoms, 11 bands): from 3 s (35 irreducible k-points) to 6 s (390 irreducible k-points) on 4 vCPUs (AMD EPYC), summing to 17 s.", "Together these used 50 vCPU-minutes."]}}